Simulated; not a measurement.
{"formula": "K2Na4Be2O5", "space_group": "P4_2/mnm", "property": "lattice thermal conductivity", "of": {"temperature_K": 300}, "method": {"name": "the phonons' Boltzmann equation with three-phonon, four-phonon and isotope scattering, and wave-like tunnelling between branches, on forces from r²SCAN", "program": "The DFT code, phono3py 4.13 and FourPhonon 1.3, with our own scripts for the force constants", "known_error": "In our test of r²SCAN near 300 K on 44 crystals that are bonded in three dimensions, it lay typically 13% above single crystals' measured values and 50% above polycrystals', and one in ten was off by a factor of 2."}, "notes": ["The crystal is taken as perfectly ordered, and any mixing of its elements on one kind of site, as in a solid solution, would usually lower the conductivity, and greatly if their masses differ widely.", "The conductivity is a mean over directions, for the perfect lattice as it is at 0 K, whether or not that survives to this temperature.", "The force constants were fitted to the forces in 54 randomly displaced supercells, with Born charges found by perturbation theory with r²SCAN.", "The strongest bonds set the cubic forces' share, which says little of a loosely held atom.", "The carriers' medians are weighted by the heat that each mode carries, and that of the free path needn't be the product of the other two. These medians follow whichever modes still carry the heat, so more scattering can raise them.", "Branches are counted from the lowest at each wavevector.", "The phonons' mesh has 245 wavevectors, and a listed mode's share of the heat is that of all its equivalent wavevectors together. The modes nearest Γ also stand for the longer waves that the mesh misses, so their shares, and those of the lowest frequencies, depend on the mesh.", "Tunnelling between branches is in the conductivity, and is left out of the shares of the heat and of the medians.", "An element's sites are numbered in the order in which the structure lists them.", "Wavevectors q are in the reciprocal axes of the conventional cell.", "The remaining notes are on the crystal's structure and ground state.", "The gap in r²SCAN is typically 20 to 30% too narrow, by our tests."], "structure": {"cell": {"a": 5.923, "c": 9.948}, "sites": [["K", "4f", 0.32, 0.32, 0], ["Na", "4d", 0, 0.5, 0.25], ["Na", "4e", 0, 0, 0.2256], ["Be", "4g", 0.1873, 0.8127, 0], ["O", "2a", 0, 0, 0], ["O", "8j", 0.2257, 0.2257, 0.3619]], "relaxed_in": "r²SCAN", "starting_structure": "a calculated one from the Materials Project"}, "values": {"conductivity_W_per_m_K": 3.2, "conductivity_by_axis_W_per_m_K": {"a": 3.8, "b": 3.8, "c": 2.0}, "isotopically_pure_conductivity_W_per_m_K": 3.2, "conductivity_in_100_nm_grains_W_per_m_K": 2.5, "conductivity_by_axis_within_one_100_nm_grain_W_per_m_K": {"a": 3.1, "b": 3.1, "c": 1.5}, "frequency_below_which_heat_is_carried_in_100_nm_grains_cm-1": {"50%": 69, "90%": 199}, "percent_of_heat_by_the_lowest_three_branches_in_100_nm_grains": 57, "lattice_thermal_diffusivity_mm2_per_s": 1.3, "isochoric_heat_capacity_MJ_per_m3_K": 2.42, "heat_carriers": {"median_free_path_nm": 22, "median_speed_km_per_s": 3.2, "median_lifetime_ps": 5.9, "percent_of_heat_capacity_that_carries_half_the_heat": 0.64}, "frequency_below_which_heat_is_carried_cm-1": {"50%": 54, "90%": 188}, "percent_of_heat_by_frequency_cm-1": {"0 to 50": 46, "50 to 75": 17, "75 to 100": 9, "100 to 125": 5, "125 to 150": 4, "150 to 175": 5, "175 to 200": 6, "200 to 225": 2, "225 to 250": 1, "over 250": 4}, "percent_of_heat_by_branch": {"1": 26, "2": 24, "3": 16, "4": 3, "5": 3, "6": 2, "7 to 78": 26}, "modes_that_carry_the_most_heat": [{"branch": 3, "at": "q = (1/7, 0, 0)", "equivalent_wavevectors": 4, "frequency_cm-1": 49, "speed_km_per_s": 5.9, "lifetime_ps": 16, "percent_of_heat": 8.2}, {"branch": 1, "at": "q = (1/7, 0, 1/5)", "equivalent_wavevectors": 8, "frequency_cm-1": 36, "speed_km_per_s": 3.6, "lifetime_ps": 20, "percent_of_heat": 5.7}, {"branch": 2, "at": "q = (1/7, 0, 1/5)", "equivalent_wavevectors": 8, "frequency_cm-1": 38, "speed_km_per_s": 4.2, "lifetime_ps": 9.3, "percent_of_heat": 3.6}, {"branch": 2, "at": "q = (1/7, 1/7, 0)", "equivalent_wavevectors": 4, "frequency_cm-1": 33, "speed_km_per_s": 2.8, "lifetime_ps": 38, "percent_of_heat": 3.5}, {"branch": 3, "at": "q = (0, 0, 1/5)", "equivalent_wavevectors": 2, "frequency_cm-1": 41, "speed_km_per_s": 6.0, "lifetime_ps": 17, "percent_of_heat": 3.2}, {"branch": 1, "at": "q = (1/7, 1/7, 1/5)", "equivalent_wavevectors": 8, "frequency_cm-1": 36, "speed_km_per_s": 2.9, "lifetime_ps": 18, "percent_of_heat": 3.2}, {"branch": 2, "at": "q = (1/7, 0, 0)", "equivalent_wavevectors": 4, "frequency_cm-1": 36, "speed_km_per_s": 4.3, "lifetime_ps": 11, "percent_of_heat": 3.0}, {"branch": 2, "at": "q = (1/7, 1/7, 1/5)", "equivalent_wavevectors": 8, "frequency_cm-1": 43, "speed_km_per_s": 3.8, "lifetime_ps": 9.6, "percent_of_heat": 2.9}], "heat_capacity_weighted_anharmonic_linewidth_percent_of_frequency": 3.3, "cubic_forces_at_classical_thermal_displacements_percent_of_harmonic": 19, "four_phonon_percent_of_heat_carrying_phonons_scattering": 9, "tunnelling_percent_of_conductivity": 16}, "ground_state": {"method": "r²SCAN", "program": "dft", "energy_above_hull_meV_per_atom": 0, "magnetic_order": "none"}, "notes_on_the_results": {"notes": ["The conductivity would be 9% higher without four-phonon scattering, and unchanged in the relaxation-time approximation.", "Our own correction for the longest sound waves, which phono3py's mesh samples poorly, gives 14% of the conductivity.", "The grains' walls are taken to scatter every phonon. The conductivity in grains includes 0.52 W/(m K) of tunnelling, which was calculated again with the walls' scattering added to the modes' widths. The values by axis within one grain include tunnelling.", "Tunnelling isn't calculated again for the mean values without four-phonon scattering and with one isotope of each element, but is held at 0.51 W/(m K).", "By the fitted force constants, the lowest optical mode at Γ is 72 cm⁻¹, with 59% of its kinetic energy on K, 23% on Na (13% on Na2) and 18% on O (18% on O2); and the lowest mode of the waves that double the cell, at Z, is 25 cm⁻¹, moving the atoms mostly perpendicular to c, with 38% of its kinetic energy on Na (19% on Na1 and 19% on Na2), 31% on O (27% on O2) and 27% on K. Under 40 cm⁻¹ the fit can be off by tens of cm⁻¹, and can hide a weak instability. A mode can be low because its atoms are heavy, so these shares needn't show which atom is held most loosely.", "A separate calculation of its harmonic spectrum, by frozen waves, found no imaginary mode at its own wavevectors."]}, "run_times": {"this_property": ["Drawing of randomly displaced supercells: 2 s on 4 vCPUs (AMD EPYC).", "r²SCAN single point, 58 runs: from 6 s (104 atoms, 2 k-points) to 27 s (130 atoms, 6 k-points) on 16 vCPUs (AMD EPYC), summing to 13 min.", "r²SCAN DFPT permittivity and Born charges with their ground state (26 atoms, 36 k-points, further k-points of its own for the field's response): 15 s on 16 vCPUs (AMD EPYC).", "phono3py and FourPhonon, phonon Boltzmann transport with three-phonon scattering and randomly sampled four-phonon processes, after a fit of force constants to given forces (26 atoms, 245 three-phonon q-points): 3.7 min on 16 vCPUs (Intel Xeon).", "Together these used 4.4 vCPU-hours."]}}